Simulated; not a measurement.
{"material": "amorphous Zr₃₄La₃₁Mg₂₄Hf₁₁ oxynitride with 12% N", "nominal_atomic_percent": {"Hf": 4.38, "La": 12.33, "Mg": 9.55, "N": 7.23, "O": 53.0, "Zr": 13.52}, "how_its_cells_were_made": "The learned potential PET-MAD-S 1.6 cooled 6 melts of about 101 atoms (starting temperature 4200 to 4500 K) at 92 to 98 K/ps, with its pressure corrected to DFT's, to 45% of their starting temperature, and then to 300 K in a few ps. VASP, in r²SCAN+rVV10 without spin, then relaxed each glass's atoms and volume at 0 K. Springs kept the hot anions from pairing. So fast a quench leaves more disorder than a real glass has, and the composition may really crystallise or unmix.", "cell": "Number 2 of 6. One cell's values scatter about the glass's.", "atoms_in_the_cell": {"Hf": 5, "La": 12, "Mg": 10, "N": 8, "O": 54, "Zr": 14}, "structure": {"method": "A learned potential's quench, last relaxed in r²SCAN+rVV10 by our DFT code.", "cubic_cell_side_angstrom": 11.253, "positions_angstrom": {"Hf": [[9.75, 1.79, 6.16], [2.01, 6.31, 9.65], [2.48, 5.06, 1.8], [1.04, 2.9, 11.24], [2.34, 0.02, 2.42]], "La": [[8.01, 9.35, 0.75], [10.31, 1.13, 2.69], [7.7, 9.86, 4.73], [8.18, 3.59, 0.11], [11.08, 5.09, 3.77], [4.9, 4.56, 10.22], [4.55, 4.2, 4.69], [5.61, 6.6, 1.92], [10.4, 7.55, 6.41], [10.92, 8.82, 9.8], [7.83, 6.7, 9.3], [2.76, 2.22, 7.83]], "Mg": [[4.94, 10.07, 1.85], [1.73, 2.43, 4.62], [5.67, 0.99, 10.38], [8.5, 6.51, 3.11], [2.38, 9.2, 7.54], [4.85, 0.87, 4.61], [4.26, 2.69, 1.66], [0.48, 10.55, 5.21], [4.93, 10.91, 7.53], [10.49, 9.12, 3.09]], "N": [[3.71, 6.58, 5.38], [1.11, 4.5, 9.6], [1.52, 1.47, 9.86], [5.81, 2.39, 3.57], [6.92, 7.24, 6.49], [2.1, 6.92, 2.47], [3.24, 9.34, 2.73], [10.45, 2.53, 7.98]], "O": [[9.53, 0.17, 7.38], [0.51, 4.63, 1.25], [0.58, 10.54, 3.22], [6.76, 10.36, 6.84], [2.95, 11.16, 7.8], [10.32, 2.21, 10.97], [10.27, 7.32, 2.4], [9.11, 10.4, 2.41], [7.91, 3.08, 6.24], [2.95, 1.03, 4.1], [6.92, 9.11, 9.69], [4.4, 8.79, 7.66], [1.15, 1.64, 1.71], [7.27, 7.98, 2.71], [4.43, 4.64, 2.32], [5.96, 10.83, 3.43], [4.12, 0.7, 1.57], [0.26, 1.26, 5.32], [4.53, 10.78, 9.75], [9.22, 8.62, 8.2], [7.02, 1.01, 8.86], [1.77, 9.22, 5.71], [5.74, 4.71, 6.75], [0.15, 4.94, 6.61], [5.93, 2.49, 0.49], [9.26, 6.19, 4.86], [8.2, 2.17, 2.15], [7.02, 4.94, 4.09], [9.41, 10.72, 10.11], [2.76, 8.63, 9.84], [1.76, 10.17, 0.52], [2.97, 3.48, 0.43], [4.78, 8.49, 0.59], [3.32, 5.72, 8.16], [5.02, 1.54, 6.51], [1.07, 7.29, 8.06], [1.0, 6.76, 5.03], [6.65, 5.62, 0.22], [8.46, 0.95, 4.7], [9.9, 3.13, 4.29], [0.8, 7.23, 11.14], [9.25, 7.65, 11.02], [0.71, 10.49, 8.79], [9.08, 5.67, 7.61], [2.02, 4.03, 3.49], [2.58, 3.71, 6.04], [9.6, 5.14, 10.26], [3.3, 6.22, 0.05], [7.02, 3.98, 9.18], [5.45, 6.8, 9.17], [10.04, 9.36, 5.0], [9.08, 5.05, 1.86], [4.7, 2.54, 9.03], [6.41, 10.96, 0.62]], "Zr": [[10.38, 6.16, 0.68], [2.56, 7.96, 4.26], [2.61, 8.26, 0.97], [2.03, 5.66, 6.51], [2.44, 10.91, 9.91], [10.69, 0.95, 9.29], [10.62, 4.45, 8.45], [7.76, 2.99, 4.07], [6.41, 2.64, 7.77], [6.47, 1.12, 2.06], [7.7, 5.47, 6.07], [8.05, 10.37, 8.37], [5.04, 6.87, 7.05], [4.91, 8.7, 9.74]]}}, "density": {"method": "The volume that VASP's r²SCAN+rVV10 gave after the learned potential's quench.", "known_error": "It was 4% from the measured density (root mean square) in 45 oxide glasses and dense films.", "g_per_cm3": 5.89}, "thermal_conductivity": {"method": "Calculated by the harmonic theory of Allen and Feldman, in r²SCAN+rVV10 without spin, by our plane-wave PAW DFT code. That relaxed the cell's atoms again at its volume, to 0.003 eV/Å, and found its force constants by perturbation theory, at 500 eV and Γ. They were interpolated to 4×4×4 wavevectors, with the long-ranged forces of the Born charges. A mode's diffusivity sums its couplings to the others by the heat flux, and we gave that sum's delta function a Gaussian's standard deviation of 1 meV, which is four spacings of the lower half of the modes. The modes have Bose–Einstein statistics, and the structure is frozen at every temperature. Anharmonicity, the long free paths of sound waves, any electrons' heat and a film's interfaces are left out.", "known_error": "It usually reads low, and it failed its check on films. For about 55 bulk oxide glasses at room temperature, it gave a median 0.8 of the measured value, and 0.65 to 1.1 for eight in ten. About a quarter of those were measured as diffusivities, which we multiplied by our own heat capacities. For 19 oxide and nitride films the median was 0.8 too, but that range was 0.5 to 1.6, and it predicted the changes between one laboratory's films no better than assuming none. In–Zn and In–Ga–Zn oxides read 0.45 to 0.75, and no oxide of Hf or Zr could be checked. Other temperatures are nearly unchecked, and the cold values can be much lower still, as Si₃N₄'s was at 100 K.", "at_300_k_w_per_m_k": 0.822, "along_x_y_and_z_at_300_k_w_per_m_k": [0.845, 0.812, 0.808], "by_temperature_w_per_m_k": {"100 K": 0.412, "150 K": 0.575, "200 K": 0.691, "250 K": 0.769, "300 K": 0.822, "400 K": 0.885, "500 K": 0.919, "600 K": 0.939}}, "dielectric_response": {"method": "Perturbation theory in r²SCAN+rVV10 by our DFT code, on a shifted 2×2×2 mesh, with the ions' part from the harmonic modes at Γ. One soft mode can dominate that part in a cell.", "known_error": "These weren't themselves checked against measurements. In 356 oxide cells both constants were a median 2% above those of a method in VASP, whose static constant erred by about 25% against measured oxides. That one was 1.6 to 1.8 times too high for five of nine films with much La or Zr, and only 0.4 to 0.6 of the four highest measured constants, those of Nb₂O₅, SrTa₂O₆, LaLuO₃ and a bismuth borate.", "electronic_dielectric_constant": 4.51, "static_dielectric_constant": 24.9, "mean_born_charges_e": {"Hf": 4.93, "La": 4.17, "Mg": 2.12, "N": -3.11, "O": -2.55, "Zr": 4.76}}, "run_times": ["r²SCAN+rVV10 relaxation, perturbation theory with a field and Allen–Feldman sums in our DFT code (103 atoms): 772 s on 16 vCPUs (AMD EPYC)."]}